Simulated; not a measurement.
{"what": "Decomposition of SiH3CH3 in the gas", "formula": "SiCH6", "about": "The first step by which one uncharged molecule falls into two, in the gas, which competes with atomic layer deposition. Routes of several steps, chains of radicals, reactions between molecules and those on surfaces weren't searched, and any of them can be far faster. The molecule is a precursor, a co-reactant or a possible by-product of a cycle that deposits a conductor, and may never have been made. Formulas show which atoms are joined, and no multiple bonds.", "method": {"program": "Our DFT code, in Gaussian basis sets, with all electrons and scalar relativity (X2C), but for the values that are marked as in plane waves.", "search": "The learned potential OrbMol-v2 searched each species' shapes, conformers and spins. It also ranked the breaking of every bond outside a ring, and the usual eliminations, in which an atom or group moves through a ring of up to six to another that then leaves. It sought the saddles of up to six with low products. DFT followed the loss of each ligand from a metal, and what the potential found likeliest of the rest. Retro-ene steps, those that break two bonds of a ring, and most within one alkyl group weren't searched.", "structures": "The lowest few forms of each low spin, and the saddles, were relaxed in PBE0-D3(BJ), which also gave the harmonic vibrations. That used x2c-TZVPPall on C and H, and the energies' basis on other atoms.", "energies": "Single points on those structures, each with a search for lower electronic states, in x2c-TZVPPall (quadruple zeta from K on) with added diffuse functions, and with no counterpoise correction. Open shells are unrestricted, and so is a singlet where that lowers it. Each species has the spin that is lowest in ωB97M-V, which is the main method, and a saddle has the molecule's. ωB97M(2) is a double hybrid, which can fail badly for a partly filled d shell.", "CCSD(T)": "On restricted Hartree–Fock orbitals, in x2c-TZVPPall, plus MP2's change on going to x2c-QZVPPall with added diffuse functions. Hf to Hg instead have cc-pwCVTZ-PP and cc-pwCVQZ-PP, with core potentials. The valence is correlated, with any shells just under it. It isn't extrapolated to a complete basis.", "ωB97M-V in PySCF": "A repeat in a second code, PySCF, on the same structures, in def2-TZVPPD, which has core potentials beyond Kr and otherwise no relativity.", "plane_waves": "Four functionals that are used on metals' surfaces are shown for comparison, and enter no rate. They are PAW single points on the same structures and spins, with 10 Å or more between periodic images, and cutoffs centred on 510 or 570 eV. RPBE has no dispersion, and optB88-vdW is close kin to rev-vdW-DF2, so their agreement shows little.", "thermal_terms": "An ideal gas of rigid rotors with unscaled harmonic vibrations, in one conformer. The entropy of modes under about 100 cm⁻¹ is damped by Grimme's formula. All the methods share these terms, and the spin–orbit shift.", "charges_and_bond_orders": "Intrinsic charges come from our DFT code's own form of intrinsic atomic orbitals, and bond orders are Wiberg–Mayer indices in similar orbitals.", "rates": "A channel with a saddle has transition-state theory's rate, with no tunnelling. One without is a rough ceiling, as no path was calculated: the equilibrium constant, times the rate at which its products would rejoin at every collision of hard spheres 5 Å across. That ceiling and kT/h cap every channel. A barrier to rejoining, a change of spin or the need to line up can make the real rate lower by powers of ten. Each is then slowed to 100 Pa of N2 by Lindemann and Hinshelwood's formula, with strong collisions and harmonic states. They're forward rates alone, and an error of 10 kJ/mol changes one 8-fold at 300 °C. The shared entropies' error can be tenfold too, and isn't in the spread."}, "check_against_measurements": "A check on 9 measured activation energies (of β-hydride elimination from alkyls of B, Al and Ga, and of the decay of SiH4, Si2H6 and GeH4) missed its marks, as only 5 gave a saddle in PBE0. With ωB97M-V added for such saddles, 9 of the same cases give one, and ωB97M-V is off by a mean of 10 kJ/mol (6.3%), and most on Si2H6, whose saddle lies under its products. Its changes between like molecules are 83% off, and too few are clear for a verdict. On 36 measured main-group bond enthalpies (nearly all to H, halogens or alkyls, and none of them to Ga or In), ωB97M-V is off by a mean of 10 kJ/mol (3.1%), and passes the marks that were set beforehand. Against 5 measured rates of silanes' and aluminium alkyls' eliminations at high pressure, the rates were off by a mean factor of 18.1 in ωB97M-V, 19.8 in PBE0-D3(BJ) and 86.0 in r²SCAN-D4. As free-energy barriers, in ωB97M-V, 8 differences between them of over 0.2 eV (0.68 on average) were 29% off, and 100% had the right sign. So ωB97M-V missed our pass mark (tenfold, with differences under 50% off and 85% right in sign). No transition metal's rate was checked, nor the slowing at low pressure.", "searched": {"starts_of_the_molecule": 16, "channels_ranked_by_the_learned_potential": 6, "saddles_sought": 3, "saddles_that_it_found": 3}, "doubts": ["This molecule is one of the check's. At 915 °C and high pressure, ωB97M-V's rate for single molecules is 1.8 times too slow."], "channels": [{"reaction": "SiH3CH3 → SiHCH3 + H2", "how": "H and H join and leave the same Si", "products_less_the_molecule": {"enthalpy_at_298_K_kJ_per_mol": {"ωB97M-V": 233.0, "PBE0-D3(BJ)": 247.0, "r²SCAN-D4": 250.7, "ωB97M(2)": 238.6, "CCSD(T)": 234.8, "ωB97M-V in PySCF": 233.7}, "agreement": "They agree on its sign, and span 18 kJ/mol, or 8% of ωB97M-V's.", "the_same_in_plane_waves": {"rev-vdW-DF2": 223.7, "r²SCAN+rVV10": 250.9, "optB88-vdW": 224.1, "RPBE": 217.8}, "PBE0-D3(BJ)_entropy_at_298_K_and_1_bar_J_per_mol_K": 136}, "saddle": {"notes": "It's the lowest of 16 tries with the learned potential, refined in PBE0-D3(BJ). It was followed downhill to both sides in PBE0-D3(BJ).", "over_the_molecule": {"enthalpy_at_298_K_kJ_per_mol": {"ωB97M-V": 253.5, "PBE0-D3(BJ)": 242.5, "r²SCAN-D4": 239.6, "ωB97M(2)": 262.7, "CCSD(T)": 257.4, "ωB97M-V in PySCF": 253.6}, "agreement": "They agree on its sign, and span 23 kJ/mol, or 9% of ωB97M-V's.", "the_same_in_plane_waves": {"rev-vdW-DF2": 226.5, "r²SCAN+rVV10": 239.4, "optB88-vdW": 233.5, "RPBE": 226.0}, "PBE0-D3(BJ)_entropy_at_298_K_and_1_bar_J_per_mol_K": 17}, "in_PBE0-D3(BJ)": {"imaginary_wavenumber_cm⁻¹": 1050, "breaking": [{"bond": "Si–H", "length_Å": 1.661, "PBE0_order": 0.72}, {"bond": "Si–H", "length_Å": 1.535, "PBE0_order": 0.69}], "forming": [{"bond": "H–H", "length_Å": 1.094, "PBE0_order": 0.26}], "atoms_Å": "C 0.000 0.000 0.000; H -0.914 0.319 0.497; H -0.179 -0.040 -1.076; H 0.770 0.754 0.170; Si 0.641 -1.682 0.593; H -0.760 -2.446 0.132; H 0.161 -2.811 -0.330; H 0.094 -2.049 1.930"}}, "forward_rate_at_300_°C": {"log10_per_s_in_100_Pa_of_N2": {"ωB97M-V": -9.2, "PBE0-D3(BJ)": -8.2, "r²SCAN-D4": -7.9, "ωB97M(2)": -10.0, "CCSD(T)": -9.5}, "in_ωB97M-V": {"at_high_pressure": {"log10_per_s": -9.2, "Arrhenius_energy_kJ_per_mol": 257, "log10_of_the_prefactor_per_s": 14.3}, "log10_of_the_share_of_10_Pa_of_this_reactant_that_this_step_alone_would_split_at_equilibrium": -5.0}}}, {"reaction": "SiH3CH3 → CH4 + SiH2", "how": "C and H join and leave the same Si", "products_less_the_molecule": {"enthalpy_at_298_K_kJ_per_mol": {"ωB97M-V": 218.6, "PBE0-D3(BJ)": 233.9, "r²SCAN-D4": 239.8, "ωB97M(2)": 222.6, "CCSD(T)": 218.9, "ωB97M-V in PySCF": 219.6}, "agreement": "They agree on its sign, and span 21 kJ/mol, or 10% of ωB97M-V's.", "the_same_in_plane_waves": {"rev-vdW-DF2": 216.5, "r²SCAN+rVV10": 241.2, "optB88-vdW": 216.4, "RPBE": 203.4}, "PBE0-D3(BJ)_entropy_at_298_K_and_1_bar_J_per_mol_K": 138}, "saddle": {"notes": "It's the lowest of 16 tries with the learned potential, refined in PBE0-D3(BJ). It was followed downhill to both sides in PBE0-D3(BJ).", "over_the_molecule": {"enthalpy_at_298_K_kJ_per_mol": {"ωB97M-V": 301.2, "PBE0-D3(BJ)": 288.0, "r²SCAN-D4": 282.8, "ωB97M(2)": 307.2, "CCSD(T)": 299.4, "ωB97M-V in PySCF": 301.4}, "agreement": "They agree on its sign, and span 24 kJ/mol, or 8% of ωB97M-V's.", "the_same_in_plane_waves": {"rev-vdW-DF2": 266.6, "r²SCAN+rVV10": 283.2, "optB88-vdW": 271.4, "RPBE": 265.2}, "PBE0-D3(BJ)_entropy_at_298_K_and_1_bar_J_per_mol_K": 17}, "in_PBE0-D3(BJ)": {"imaginary_wavenumber_cm⁻¹": 1224, "breaking": [{"bond": "Si–C", "length_Å": 2.243, "PBE0_order": 0.76}, {"bond": "Si–H", "length_Å": 1.511, "PBE0_order": 0.69}], "forming": [{"bond": "C–H", "length_Å": 1.517, "PBE0_order": 0.27}], "atoms_Å": "C 0.000 0.000 0.000; H -0.704 0.545 0.625; H -0.226 0.133 -1.056; H 1.017 0.314 0.210; Si 0.263 -2.139 0.622; H -0.833 -1.266 0.054; H 1.431 -2.216 -0.297; H 0.732 -1.642 1.943"}}, "forward_rate_at_300_°C": {"log10_per_s_in_100_Pa_of_N2": {"ωB97M-V": -13.6, "PBE0-D3(BJ)": -12.4, "r²SCAN-D4": -11.9, "ωB97M(2)": -14.2, "CCSD(T)": -13.4}, "in_ωB97M-V": {"at_high_pressure": {"log10_per_s": -13.6, "Arrhenius_energy_kJ_per_mol": 304, "log10_of_the_prefactor_per_s": 14.1}, "log10_of_the_share_of_10_Pa_of_this_reactant_that_this_step_alone_would_split_at_equilibrium": -4.4}}}, {"reaction": "SiH3CH3 → CH3 + SiH3", "how": "a covalent bond breaks", "products_less_the_molecule": {"enthalpy_at_298_K_kJ_per_mol": {"ωB97M-V": 377.2, "PBE0-D3(BJ)": 359.3, "r²SCAN-D4": 341.8, "ωB97M(2)": 376.8, "CCSD(T)": 366.8, "ωB97M-V in PySCF": 377.2}, "agreement": "They agree on its sign, and span 35 kJ/mol, or 9% of ωB97M-V's.", "the_same_in_plane_waves": {"rev-vdW-DF2": 356.8, "r²SCAN+rVV10": 343.0, "optB88-vdW": 352.9, "RPBE": 332.5}, "PBE0-D3(BJ)_entropy_at_298_K_and_1_bar_J_per_mol_K": 156}, "ceiling_on_the_forward_rate_at_300_°C": {"log10_per_s_in_100_Pa_of_N2": {"ωB97M-V": -16.5, "PBE0-D3(BJ)": -15.0, "r²SCAN-D4": -13.6, "ωB97M(2)": -16.4, "CCSD(T)": -15.6}, "in_ωB97M-V": {"at_high_pressure": {"log10_per_s": -16.1, "Arrhenius_energy_kJ_per_mol": 376, "log10_of_the_prefactor_per_s": 18.2}, "log10_of_the_share_of_10_Pa_of_this_reactant_that_this_step_alone_would_split_at_equilibrium": -11.1}}}, {"reaction": "SiH3CH3 → SiH2CH3 + H", "how": "a covalent bond breaks", "products_less_the_molecule": {"enthalpy_at_298_K_kJ_per_mol": {"ωB97M-V": 390.9, "PBE0-D3(BJ)": 368.0, "r²SCAN-D4": 369.2, "ωB97M(2)": 389.9, "CCSD(T)": 387.6, "ωB97M-V in PySCF": 390.8}, "agreement": "They agree on its sign, and span 23 kJ/mol, or 6% of ωB97M-V's.", "the_same_in_plane_waves": {"rev-vdW-DF2": 378.7, "r²SCAN+rVV10": 369.0, "optB88-vdW": 378.7, "RPBE": 356.4}, "PBE0-D3(BJ)_entropy_at_298_K_and_1_bar_J_per_mol_K": 127}, "ceiling_on_the_forward_rate_at_300_°C": {"log10_per_s_in_100_Pa_of_N2": {"ωB97M-V": -18.4, "PBE0-D3(BJ)": -16.3, "r²SCAN-D4": -16.4, "ωB97M(2)": -18.3, "CCSD(T)": -18.1}, "in_ωB97M-V": {"at_high_pressure": {"log10_per_s": -18.3, "Arrhenius_energy_kJ_per_mol": 392, "log10_of_the_prefactor_per_s": 17.4}, "log10_of_the_share_of_10_Pa_of_this_reactant_that_this_step_alone_would_split_at_equilibrium": -12.4}}}], "these_channels_together": {"conditions": "10 Pa of the vapour in 100 Pa of N2. In ωB97M-V at 300 °C the fastest is SiH3CH3 → SiHCH3 + H2, which has the rate of its saddle. It's for single molecules, with no oligomer counted.", "fastest_of_them_at_300_°C": "the same in every method", "log10_of_the_forward_rate_per_s": {"100 °C": {"ωB97M-V": -21.7, "PBE0-D3(BJ)": -20.2, "r²SCAN-D4": -19.8, "ωB97M(2)": -23.0, "CCSD(T)": -22.3}, "200 °C": {"ωB97M-V": -14.1, "PBE0-D3(BJ)": -12.9, "r²SCAN-D4": -12.6, "ωB97M(2)": -15.1, "CCSD(T)": -14.6}, "300 °C": {"ωB97M-V": -9.2, "PBE0-D3(BJ)": -8.2, "r²SCAN-D4": -7.9, "ωB97M(2)": -10.0, "CCSD(T)": -9.5}, "400 °C": {"ωB97M-V": -5.7, "PBE0-D3(BJ)": -4.9, "r²SCAN-D4": -4.6, "ωB97M(2)": -6.4, "CCSD(T)": -6.0}}, "spread_across_methods_in_powers_of_ten": {"100 °C": 3.2, "200 °C": 2.5, "300 °C": 2.1, "400 °C": 1.8}, "°C_at_which_the_forward_rate_reaches_0.01_per_s": {"ωB97M-V": 555, "PBE0-D3(BJ)": 520, "r²SCAN-D4": 510, "ωB97M(2)": 585, "CCSD(T)": 565}, "°C_at_which_SiH3CH3 → SiHCH3 + H2_alone_would_split_1%_of_10_Pa_of_its_reactant_at_equilibrium": {"ωB97M-V": 525, "PBE0-D3(BJ)": 570, "r²SCAN-D4": 585, "ωB97M(2)": 540, "CCSD(T)": 530}}, "species": [{"species": "SiH3CH3", "spin_in_ωB97M-V": "singlet", "in_PBE0-D3(BJ)": {"bond_lengths_Å": {"C–H": [1.09], "Si–C": [1.87], "Si–H": [1.49]}, "dipole_moment_D": 0.82, "highest_filled_level_eV": -9.23, "orbital_gap_eV": 9.03, "zero_point_energy_kJ_per_mol": 159.7, "entropy_at_298_K_J_per_mol_K": 255, "atoms_Å": "C 0.000 0.000 0.000; H -0.730 0.556 0.591; H -0.280 0.084 -1.051; H 0.975 0.473 0.131; Si 0.056 -1.792 0.531; H -1.273 -2.436 0.352; H 1.050 -2.549 -0.275; H 0.438 -1.905 1.964"}}, {"species": "CH3", "spin_in_ωB97M-V": "doublet", "in_PBE0-D3(BJ)": {"bond_lengths_Å": {"C–H": [1.08]}, "atoms_Å": "C 0.000 0.000 0.000; H 0.208 0.568 0.894; H -0.318 -1.029 0.076; H 0.110 0.460 -0.970"}}, {"species": "SiH3", "spin_in_ωB97M-V": "doublet", "in_PBE0-D3(BJ)": {"bond_lengths_Å": {"Si–H": [1.49]}, "atoms_Å": "Si 0.000 0.000 0.000; H 0.449 -0.590 1.287; H 0.640 -0.681 -1.155; H 0.249 1.464 -0.035"}}, {"species": "SiH2CH3", "spin_in_ωB97M-V": "doublet", "in_PBE0-D3(BJ)": {"bond_lengths_Å": {"C–H": [1.09], "Si–C": [1.87], "Si–H": [1.49]}, "atoms_Å": "C 0.000 0.000 0.000; H 0.998 0.209 0.388; H -0.551 -0.561 0.756; H 0.104 -0.633 -0.885; Si -0.894 1.589 -0.434; H -2.273 1.329 -0.934; H -0.142 2.388 -1.443"}}, {"species": "H", "spin_in_ωB97M-V": "doublet"}, {"species": "SiHCH3", "spin_in_ωB97M-V": "singlet", "in_PBE0-D3(BJ)": {"bond_lengths_Å": {"C–H": [1.09, 1.1], "Si–C": [1.89], "Si–H": [1.53]}, "atoms_Å": "C 0.000 0.000 0.000; H -0.329 -0.133 1.030; H -0.777 -0.377 -0.676; H 0.079 1.073 -0.215; Si 1.645 -0.848 -0.391; H 1.664 -0.394 -1.852"}}, {"species": "H2", "spin_in_ωB97M-V": "singlet", "in_PBE0-D3(BJ)": {"bond_lengths_Å": {"H–H": [0.74]}, "atoms_Å": "H 0.000 0.000 0.000; H -0.017 0.678 -0.309"}}, {"species": "CH4", "spin_in_ωB97M-V": "singlet", "in_PBE0-D3(BJ)": {"bond_lengths_Å": {"C–H": [1.09]}, "atoms_Å": "C 0.000 0.000 0.000; H 0.445 -0.873 -0.475; H -1.022 0.125 -0.354; H -0.004 -0.137 1.080; H 0.582 0.885 -0.251"}}, {"species": "SiH2", "spin_in_ωB97M-V": "singlet", "in_PBE0-D3(BJ)": {"bond_lengths_Å": {"Si–H": [1.52]}, "atoms_Å": "Si 0.000 0.000 0.000; H 1.512 0.040 -0.197; H -0.111 -1.256 -0.858"}}], "relaxed_again_in_plane_waves": {"method": "From the same search, relaxed in rev-vdW-DF2 with the spin held, and with vibrations by finite differences. Its entropy is harmonic, at 1 bar, with softer modes raised to 50 cm⁻¹.", "species": [{"species": "SiH3CH3", "in_rev-vdW-DF2": {"spin": "singlet", "entropy_at_298_K_J_per_mol_K": 256, "wavenumbers_cm⁻¹_(imaginary_as_negative)": "195 504 505 684 860 860 912 930 930 1248 1415 1416 2154 2157 2158 2953 3029 3030"}}]}, "run_times": ["search over shapes, conformers and spins, with the learned potential OrbMol-v2, 8 runs (2 to 8 atoms): 11 to 23 s each on 4 vCPUs (AMD EPYC, Intel Xeon).", "rev-vdW-DF2 relaxations and vibrations in plane waves, in our DFT code (8 atoms): 296 s on 8 vCPUs (AMD EPYC).", "single points in four functionals in plane waves, in our DFT code, 14 runs (1 to 8 atoms): 44 to 137 s each on 8 vCPUs (AMD EPYC).", "PBE0-D3(BJ) relaxations and vibrations, in our DFT code, 9 runs (1 to 8 atoms): 3 to 29 s each on 4 vCPUs (AMD EPYC).", "single points in four functionals, with PBE0's charges and bond orders, in our DFT code, 11 runs (1 to 8 atoms): 4 to 29 s each on 4 vCPUs (AMD EPYC).", "survey of the ways to fall apart, with the learned potential OrbMol-v2 (8 atoms): 20 s on 4 vCPUs (AMD EPYC).", "CCSD(T) in a triple-zeta basis, and MP2 in a quadruple-zeta one, in our DFT code, 3 runs (8 atoms): 6 to 9 s each on 8 vCPUs (AMD EPYC).", "CCSD(T) in a triple-zeta basis, and MP2 in a quadruple-zeta one, in our DFT code, 8 runs (1 to 7 atoms): 2 to 13 s each on 4 vCPUs (AMD EPYC).", "search for a saddle point, with the learned potential OrbMol-v2, 3 runs (8 atoms): 35 to 98 s each on 4 vCPUs (AMD EPYC).", "PBE0-D3(BJ) saddle search and vibrations, in our DFT code, 2 runs (8 atoms): 27 s each on 4 vCPUs (AMD EPYC)."]}